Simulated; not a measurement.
{"formula": "V0.5Fe0.5", "space_group": "Im-3m", "property": "random alloy", "of": {"alloy": "V1-xFex", "x": 0.5}, "method": {"name": "r²SCAN on a special quasirandom cell of 60 atoms, at 0 K and without the entropy of mixing", "program": "The DFT code, and icet 4.0 for the arrangement", "known_error": "In our tests on six alloys of two metals, the mixing energy missed the measured or fitted one by 17 meV per atom on average, and by 48 in Cu–Au; but only one of those (Fe–V) had Cr, Fe or Co, and in other tests the formation energies of several compounds of these metals were 100 to 200 meV per atom off."}, "notes": ["The cell's spins were started in the ferromagnetic order that was found for Fe. No other start was tried, so a lower state may exist, and a real alloy's spins may be disordered. The mixing energy is taken from each end member's own lowest state, which for V has no moments.", "In our tests on metals, r²SCAN made strong magnets' moments 14% too large on average, and gave moments to many that have no magnetic order, which can also shift a mixing energy.", "The distances are means over each shared site's 8 nearest atoms.", "r²SCAN puts the magnetic metals Cr, Fe and Co too low in energy beside many of their compounds, so one that has been made can seem unstable, most of all where that element is among its competing phases. In our tests, the formation energies of CoSb, Co₂P, Zr₂Co, HfCo₂, FeGe, FeSi and Cr₃Si lay about 0.1 to 0.2 eV per atom above measured ones, but those of Pt's alloys with Cr or Fe (CrPt₃, FePt, FePt₃ and Fe₃Pt) lay about as far below."], "values": {"mixing_energy_meV_per_atom": -43.7, "interaction_parameter_eV_per_shared_site": -0.175, "formation_energy_eV_per_atom": -0.044, "net_spin_moment_μB_per_atom": 0.66, "mean_sizes_of_spin_moments_in_atomic_spheres_μB": {"Fe": 2.39, "V": 0.75}, "density_g_per_cm3": 7.2, "volume_Å3_per_atom": 12.32, "volume_above_vegards_law_percent": -1.5, "mean_nearest_neighbour_distances_Å": {"V–V": 2.54, "V–Fe": 2.51, "Fe–Fe": 2.51}}, "structure": {"cell": {"a": 2.91}, "sites": [[{"V": 0.5, "Fe": 0.5}, "2a", 0, 0, 0]], "relaxed_in": "r²SCAN", "starting_structure": "one between the relaxed V and Fe, both begun in the structure of V, which is a measured one from the Crystallography Open Database"}, "ground_state": {"method": "r²SCAN", "program": "dft", "energy_above_hull_meV_per_atom": 66}, "notes_on_the_results": {"notes": ["Among measured and predicted phases the hull is of VFe2 (I4/mmm) and V3Fe (P4/mmm), and lies 110 meV per atom below the end members in this structure, from which the mixing energy is taken.", "The mixing energy takes the end members on the cell's own k-points, and would be −43.5 meV per atom with them on their usual meshes. In our tests on small cells of metals, the k-points left errors of up to 4 meV per atom in the mixing energy.", "Of its spins, 27 of the 27 on V ended against the net moment, and none had turned over.", "The structure is the supercell's average, in V's symmetry, and the atoms lie up to 0.11 Å from its sites. A learned potential took the relaxation's first steps, and DFT finished it.", "The formation energy is relative to ferromagnetic bcc Fe and bcc V.", "Another structure of this formula, a measured one (COD 1522880) in space group Pm-3m, lies 11 meV per atom below the crystal. That structure has a formation energy of −0.055 eV per atom and 12.8 Å³ per atom, and is listed with 2 atoms in its primitive cell. On its own mesh of k-points, that structure's gap is zero in r²SCAN (a full calculation may find another magnetic order, and a gap that differs by about 1 eV)."]}, "run_times": {"this_property": ["r²SCAN single point, 22 runs: from 1 s (1 atom, 9×9×9 k-mesh, spin-polarised) to 56 s (1 atom, 8,640 k-points, spin-polarised) on 4 vCPUs, summing to 2.8 min.", "r²SCAN single point (60 atoms, 144 k-points, spin-polarised): 43 min on 32 vCPUs (AMD EPYC).", "r²SCAN relaxation, 9 runs (1 atom): from 7 s (19×19×19 k-mesh, spin-polarised, 3 steps) to 57 s (26×26×26 k-mesh, spin-polarised, 4 steps) on 4 vCPUs, summing to 3.0 min.", "r²SCAN relaxation (2 atoms, 3,468 k-points, spin-polarised, 15 steps): 66 s on one H100 GPU.", "r²SCAN relaxation, 5 runs (spin-polarised): from 27 s (2 atoms, 8,664 k-points, 7 steps) to 3.0 h (60 atoms, 60 k-points, 6 steps) on 16 vCPUs, summing to 3.1 h.", "r²SCAN single point with band energies, 2 runs (1 atom): 2 s (15×15×15 k-mesh, bands at 467 k-points) and 13 s (16,384 k-points, bands at 514 k-points, spin-polarised) on 4 vCPUs.", "The learned potential PET-OMat, first guess at the structure, which DFT may not use (1 atom): 10 s on 4 vCPUs (AMD EPYC).", "The learned potential PET-OMat, relaxations of the shaken end members, with the choice of their supercell (60 atoms): 28 s on 4 vCPUs (AMD EPYC).", "icet and the learned potential PET-OMat, search for a special quasirandom structure, and its relaxation to start DFT from (60 atoms): 26 s on 4 vCPUs (AMD EPYC).", "Together these used 73 vCPU-hours and 66 s of an H100.", "Its runs, timed or not, include those on its pure end members."]}}